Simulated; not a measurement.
{"material": "amorphous Si₈₀Y₁₄Mg₆ oxynitride with 50% N", "nominal_atomic_percent": {"Mg": 2.4, "N": 29.97, "O": 29.97, "Si": 32.05, "Y": 5.61}, "how_its_cells_were_made": "The learned potential PET-MAD-S 1.6 cooled 6 melts of about 99 atoms (starting temperature 3700 to 4300 K) at 81 to 95 K/ps, with its pressure corrected to DFT's, to 45% of their starting temperature, and then to 300 K in a few ps. VASP, in r²SCAN+rVV10 without spin, then relaxed each glass's atoms and volume at 0 K. Springs kept the hot anions from pairing. So fast a quench leaves more disorder than a real glass has, and the composition may really crystallise or unmix.", "cell": "Number 1 of 6. One cell's values scatter about the glass's.", "atoms_in_the_cell": {"Mg": 2, "N": 30, "O": 30, "Si": 32, "Y": 6}, "structure": {"method": "A learned potential's quench, last relaxed in r²SCAN+rVV10 by our DFT code.", "cubic_cell_side_angstrom": 10.783, "positions_angstrom": {"Mg": [[1.91, 10.37, 4.04], [0.99, 6.09, 4.24]], "N": [[8.57, 0.73, 0.48], [10.17, 6.66, 3.08], [7.6, 8.86, 7.21], [6.25, 4.74, 1.53], [4.46, 1.44, 8.65], [4.0, 2.67, 5.68], [0.94, 9.03, 2.85], [8.9, 7.8, 9.65], [4.4, 9.65, 10.24], [1.85, 9.58, 5.88], [3.2, 5.11, 6.9], [3.87, 5.38, 1.86], [5.93, 1.01, 4.85], [7.82, 6.34, 4.68], [7.32, 9.25, 4.52], [6.0, 7.68, 8.73], [0.03, 10.08, 10.01], [0.21, 8.81, 7.91], [2.5, 10.44, 8.3], [10.1, 4.74, 4.97], [3.0, 5.89, 9.93], [7.7, 6.66, 1.15], [6.37, 0.06, 2.23], [5.57, 7.13, 3.13], [5.86, 7.14, 5.97], [2.71, 7.04, 3.77], [6.98, 9.18, 0.16], [7.92, 5.99, 7.68], [4.67, 2.62, 2.73], [6.24, 3.51, 8.92]], "O": [[0.96, 5.91, 8.18], [1.66, 2.99, 1.07], [8.7, 2.41, 7.38], [0.16, 2.8, 3.21], [2.28, 1.23, 3.08], [8.98, 0.16, 6.21], [2.81, 0.82, 10.78], [1.98, 3.07, 9.02], [8.61, 4.48, 2.73], [1.05, 6.98, 5.99], [5.13, 7.11, 0.36], [10.62, 2.07, 10.15], [9.9, 8.68, 5.45], [0.23, 0.89, 7.74], [4.66, 9.48, 6.88], [6.03, 1.19, 10.75], [6.45, 4.33, 6.24], [0.06, 0.94, 1.6], [1.85, 4.09, 4.77], [3.46, 9.59, 3.01], [8.4, 0.9, 3.78], [0.45, 4.67, 10.36], [4.37, 4.98, 4.43], [2.96, 7.7, 7.59], [4.46, 3.26, 0.13], [9.41, 8.75, 1.39], [0.13, 2.19, 5.74], [0.63, 7.32, 10.31], [8.58, 3.97, 0.23], [2.73, 7.77, 1.18]], "Si": [[4.08, 6.2, 3.41], [10.42, 8.15, 2.5], [5.58, 8.57, 10.18], [5.89, 8.41, 7.1], [0.29, 3.48, 4.73], [1.07, 3.14, 10.33], [2.1, 6.37, 7.13], [3.03, 9.27, 7.08], [4.84, 2.14, 4.29], [6.06, 6.44, 1.65], [8.47, 9.42, 5.83], [9.15, 5.6, 3.9], [6.63, 7.6, 4.43], [0.78, 10.32, 8.49], [7.92, 4.94, 1.3], [3.62, 0.15, 9.56], [2.48, 8.32, 2.71], [0.53, 8.55, 6.24], [3.38, 4.26, 5.47], [4.77, 3.87, 1.62], [8.25, 8.1, 0.44], [7.05, 0.08, 0.7], [5.34, 2.38, 9.82], [1.19, 1.97, 2.21], [7.09, 5.81, 6.17], [6.97, 0.09, 3.79], [3.49, 6.49, 0.61], [7.81, 7.55, 8.35], [9.81, 1.43, 6.74], [10.18, 0.63, 0.09], [1.31, 5.93, 9.76], [10.5, 8.41, 9.52]], "Y": [[6.21, 2.26, 6.9], [2.55, 1.92, 7.42], [4.86, 5.39, 8.51], [8.43, 4.05, 8.84], [4.13, 0.42, 1.7], [8.87, 2.16, 2.24]]}}, "density": {"method": "The volume that VASP's r²SCAN+rVV10 gave after the learned potential's quench.", "known_error": "It was 4% from the measured density (root mean square) in 45 oxide glasses and dense films.", "g_per_cm3": 3.15}, "thermal_conductivity": {"method": "Calculated by the harmonic theory of Allen and Feldman, in r²SCAN+rVV10 without spin, by our plane-wave PAW DFT code. That relaxed the cell's atoms again at its volume, to 0.003 eV/Å, and found its force constants by perturbation theory, at 500 eV and Γ. They were interpolated to 4×4×4 wavevectors, with the long-ranged forces of the Born charges. A mode's diffusivity sums its couplings to the others by the heat flux, and we gave that sum's delta function a Gaussian's standard deviation of 1.5 meV, which is four spacings of the lower half of the modes. The modes have Bose–Einstein statistics, and the structure is frozen at every temperature. Anharmonicity, the long free paths of sound waves, any electrons' heat and a film's interfaces are left out.", "known_error": "It usually reads low, and it failed its check on films. For about 55 bulk oxide glasses at room temperature, it gave a median 0.8 of the measured value, and 0.65 to 1.1 for eight in ten. About a quarter of those were measured as diffusivities, which we multiplied by our own heat capacities. For 19 oxide and nitride films the median was 0.8 too, but that range was 0.5 to 1.6, and it predicted the changes between one laboratory's films no better than assuming none. In–Zn and In–Ga–Zn oxides read 0.45 to 0.75, and no oxide of Hf or Zr could be checked. Other temperatures are nearly unchecked, and the cold values can be much lower still, as Si₃N₄'s was at 100 K.", "at_300_k_w_per_m_k": 0.977, "along_x_y_and_z_at_300_k_w_per_m_k": [0.994, 0.991, 0.946], "by_temperature_w_per_m_k": {"100 K": 0.416, "150 K": 0.624, "200 K": 0.778, "250 K": 0.892, "300 K": 0.977, "400 K": 1.09, "500 K": 1.16, "600 K": 1.21}}, "dielectric_response": {"method": "Perturbation theory in r²SCAN+rVV10 by our DFT code, on a shifted 2×2×2 mesh, with the ions' part from the harmonic modes at Γ. One soft mode can dominate that part in a cell.", "known_error": "These weren't themselves checked against measurements. In 356 oxide cells both constants were a median 2% above those of a method in VASP, whose static constant erred by about 25% against measured oxides. That one was 1.6 to 1.8 times too high for five of nine films with much La or Zr, and only 0.4 to 0.6 of the four highest measured constants, those of Nb₂O₅, SrTa₂O₆, LaLuO₃ and a bismuth borate.", "electronic_dielectric_constant": 3.38, "static_dielectric_constant": 8.66, "mean_born_charges_e": {"Mg": 2.01, "N": -2.29, "O": -1.97, "Si": 3.21, "Y": 3.53}}, "run_times": ["r²SCAN+rVV10 relaxation, perturbation theory with a field and Allen–Feldman sums in our DFT code (100 atoms): 379 s on 16 vCPUs (AMD EPYC)."]}